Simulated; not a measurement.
{"formula": "MnAg4Au5", "space_group": "P4/mmm", "property": "plasma frequency and Fermi velocity", "method": {"name": "r²SCAN", "program": "The DFT code and BoltzTraP2 26.3.1", "known_error": "In our tests on 28 metals, its plasma frequencies missed the measured ones by 13% in the median and were mostly too high, most of all in the magnets Fe and FeSn, at 1.7 and 2.6 times the measured."}, "notes": ["BoltzTraP2 interpolated the bands from 2758 irreducible k-points. The sums over the Fermi surface are at 300 K, without spin–orbit coupling. The plasma frequency is Drude's, unscreened. All electrons are taken to have one mean free path λ, which isn't calculated. Correlations that make electrons heavier are left out.", "These are the figures of the magnetic order that is given, and can change much with that order.", "The remaining notes are on the crystal's structure and ground state.", "r²SCAN can give a metal moments that are too large, or that the real one lacks, and can choose the wrong order."], "caution": "The crystal's structure or ground state is in some doubt; see the notes after the results.", "structure": {"cell": {"a": 3.436, "c": 14.712}, "sites": [["Mn", "1a", 0, 0, 0], ["Ag", "2g", 0, 0, 0.1986], ["Ag", "2g", 0, 0, 0.3995], ["Au", "1d", 0.5, 0.5, 0.5], ["Au", "2h", 0.5, 0.5, 0.0961], ["Au", "2h", 0.5, 0.5, 0.2988]], "relaxed_in": "r²SCAN", "starting_structure": "a calculated one from the Alexandria database"}, "values": {"plasma_frequency_eV": 6.23, "rms_fermi_velocity_1e5_m_per_s": 9.53, "resistivity_times_mean_free_path_1e-16_ohm_m2": 12.6, "lowest_plasma_frequency_eV": 5.8, "highest_plasma_frequency_eV": 6.44, "resistivity_times_mean_free_path_along_best_axis_1e-16_ohm_m2": 11.8, "resistivity_times_mean_free_path_along_worst_axis_1e-16_ohm_m2": 14.4}, "ground_state": {"method": "r²SCAN", "program": "dft", "energy_above_hull_meV_per_atom": 37, "magnetic_order": "antiferromagnetic"}, "notes_on_the_results": {"notes": ["The plasma frequency is 6.44 eV in the ab plane and 5.80 along c, with a root mean square of 6.23. On their own k-mesh, these sums have 0.28 states per eV and atom at the Fermi level.", "The resistivity times λ is 11.8 × 10⁻¹⁶ Ω m² in the ab plane and 14.4 along c, with a harmonic mean of 12.6.", "The remaining notes are on the crystal's structure and ground state.", "Started from a learned potential's guess instead, DFT relaxes the crystal into another form, with space group P4/mmm and 17.19 Å³ per atom, which is 22 meV per atom lower, and which the energy above the hull doesn't count."]}, "run_times": {"this_property": ["r²SCAN single point with band energies, 36 runs (20 atoms, 256 k-points, spin-polarised): from 30 s (bands at 36 k-points) to 5.1 min (bands at 160 k-points) on 16 vCPUs, summing to 60 min.", "BoltzTraP2, band interpolation and Boltzmann transport, 6 runs (20 atoms, 34 bands): from 12 s (36 irreducible k-points) to 1.7 min (2,758 irreducible k-points) on 4 vCPUs (AMD EPYC), summing to 4.0 min.", "Together these used 16 vCPU-hours."]}}